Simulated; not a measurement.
{"material": "Hf0.75Zr0.25O2 with Ca on 3.12% of the cation sites and compensating vacancies on 1.56% of the O sites, stress-free", "series": ["Fluorite oxides with 1 Ca on cation sites and 1 anion vacancy, in a cell of 32 formula units, stress-free: the host changes", "Hf0.75Zr0.25O2 with 1 X on cation sites and 1 anion vacancy, in a cell of 32 formula units, stress-free: the element X changes", "Hf0.75Zr0.25O2 with n Ca on cation sites and n anion vacancies, in a cell of 32 formula units, stress-free: the number n changes"], "method": "Plane-wave PAW DFT in our DFT code, with static nuclei, in a neutral periodic cell of 32 formula units, Hf23Zr8CaO63. Structures were searched with the learned potential PET-MAD, which also proposed the steps, and relaxed on r²SCAN+rVV10's forces at the k-point (¼, ¼, ¼). Values in r²SCAN, PBEsol and LDA are each relaxed again in that functional, on its own lattice, and HSE06's are single points on the r²SCAN+rVV10 structures. Energies, gaps and charges are taken on four k-points that include Γ, after a search for lower electronic states, which also tries spin in the main method, and in the others if the gap is narrow. A gap is between the last filled and the first empty level there, a defect's included. The smooth cutoff is centred at 570 eV, or 510 eV in HSE06. The cell's edges are free and its angles held. The polar phase's long axis is a, its polar and spacer layers alternate along b, and its polar axis is c. Space groups are those of the pure oxides. The starting state was tested for a plateau by relaxing its atoms further, towards 0.001 eV/Å, and then its cell if they moved, and any fall of over 0.5 meV per formula unit was kept. The reversed states and any minimum on a route weren't tested so. The cations are in one fixed quasi-random arrangement. Coordinations are Hoppe's effective ones, with their weighted bond lengths. The dopants' and vacancies' sites aren't searched again in the reversed state, so it can differ in energy. Uniform reversal is a climbing elastic band on which the rows of anions along c are held in step, as is the ions' net shift along a and b. The atoms are otherwise free. A barrier is its top over the starting state. That top wasn't tested for a second unstable direction, so a lower way may lie beside it. The polarisation is half the charge that a reversal moves along c, by Berry phases. Those phases, and the images' and the reversed state's energies, are at (¼, ¼, ¼). The steepest slope is the field along c at which the band's own path would run downhill throughout. Nothing is relaxed in a field, so it only estimates the intrinsic coercive field. Real films switch by nuclei and moving walls, at lower fields. The free path holds no atoms, and its barrier depends on the cell's size. It was searched with PET-MAD, on which its way between the saddles rests. The other methods have only the saddle that is highest in the main one.", "known_errors": ["The checks against measurements give mean differences, for r²SCAN+rVV10 unless another method is named. Our marks were set beforehand. A value's is in brackets, and changes between compositions or stresses have to be within 50% of their size, with 80% going the right way.", "The polarisation by the tetragonal route, against spontaneous ones inferred from Y-doped HfO2 films: 12% off on 3 values (mark 20%). This met our marks.", "That polarisation, against √3 times the remanent one of (111) HfO2 films with Ce, Y or Zr: 2.1 times as large on 5 values (mark 20%); the changes are 46% off; 2 of 2 go the right way. This missed our marks. A remanent value counts only the part of a film that is polar and switches.", "The steepest slope of a uniform reversal's energy against its polarisation, on the route where it's least, against the coercive fields along c of (111) HfO2 films with Ce, Y or Zr: 7.7 times as large on 5 values (mark 50%). This missed our marks. Films switch by nuclei and moving walls.", "Barriers have no measured values. Other dopants weren't checked, nor the effects of vacancies or strain.", "VASP's r²SCAN+rVV10 differs by 4% on 22 barriers (of 74 meV per formula unit on average).", "In undoped crystals, on 24 barriers (of 106 meV per formula unit on average), the differences from the RPA are 5% for r²SCAN+rVV10, 7% for r²SCAN, 5% for PBEsol, 9% for LDA and 12% for HSE06.", "The free path is searched twice, the second time harder, and the lower sound one is kept. ", "Our DFT code warns that the Berry phases' mesh is coarse, but 2×2×4 k-points changed 15 polarisations by 0.3% at most.", "Another quasi-random arrangement of the dopants changed 48 uniform barriers by 11% on average, and 37 meV per formula unit at most."], "starting_state": {"r²SCAN+rVV10": {"a_b_c_A": [5.244, 5.033, 5.073], "volume_per_cation_site_A3": 33.47, "by_element": {"Ca": {"coordination": 5.9, "bond_A": 2.295, "bader_charge_e": 1.58}, "Hf": {"coordination": 6.7, "bond_A": 2.131, "bader_charge_e": 2.73}, "Zr": {"coordination": 6.6, "bond_A": 2.135, "bader_charge_e": 2.68}, "O": {"coordination": 3.4, "bond_A": 2.133, "bader_charge_e": -1.36}}, "mean_anion_shifts_from_fluorite_A": {"tetragonal_along_a": 0.343, "polar_along_c": 0.276, "antipolar_along_c": 0.274}}, "gap_eV": {"r²SCAN+rVV10": 3.91, "HSE06": 5.06}}, "uniform_reversal": {"by the tetragonal structure": {"motion": "The threefold oxygens go back through their fluorite sites, and the same layers end polar.", "barrier_meV_per_formula_unit": {"r²SCAN+rVV10": 57.4, "r²SCAN": 57.0, "PBEsol": 54.1, "LDA": 51.0, "HSE06": 53.5}, "polarisation_uC_per_cm2": {"r²SCAN+rVV10": 49.3, "r²SCAN": 47.8, "PBEsol": 50.0, "LDA": 52.0}, "steepest_slope_as_a_field_there_and_back_MV_per_cm": {"r²SCAN+rVV10": [12.7], "r²SCAN": [12.6, 11.0], "PBEsol": [12.1, 10.7], "LDA": [11.5, 10.8]}, "reversed_state's_energy_meV_per_formula_unit": {"r²SCAN+rVV10": 16.5, "r²SCAN": 15.7, "PBEsol": 14.9, "LDA": 15.4}, "r²SCAN+rVV10": {"tetragonal_minimum": "yes", "anions'_mean_travel_against_the_cations_A": 0.535, "effective_charge_of_an_anion_over_that_travel_e": -1.96, "images": {"charge_switched_uC_per_cm2": [0.0, 5.9, 11.8, 18.2, 25.1, 31.6, 42.4, 55.6, 68.7, 77.2, 85.1, 92.0, 98.6], "energy_meV_per_formula_unit": [0.0, 6.4, 21.0, 37.0, 47.3, 49.4, 46.9, 51.5, 57.3, 53.7, 40.2, 24.2, 16.5], "largest_force_left_eV_per_A": 0.04}}, "top": {"r²SCAN+rVV10": {"a_b_c_A": [5.205, 5.07, 5.076], "volume_per_cation_site_A3": 33.49, "by_element": {"Ca": {"bond_A": 2.308, "bader_charge_e": 1.58}, "Hf": {"coordination": 6.4, "bond_A": 2.127, "bader_charge_e": 2.73}, "Zr": {"coordination": 6.4, "bond_A": 2.136, "bader_charge_e": 2.69}, "O": {"coordination": 3.3, "bond_A": 2.133, "bader_charge_e": -1.36}}, "mean_anion_shifts_from_fluorite_A": {"tetragonal_along_a": 0.282, "polar_along_c": -0.09, "antipolar_along_c": -0.079}}, "gap_eV": {"r²SCAN+rVV10": 4.38, "HSE06": 5.53}}}, "with the layers changing roles": {"motion": "The spacer layers turn polar as the polar ones turn into spacers. Halfway is the Pbcn structure, or the tetragonal one where the antipolar shift vanishes.", "barrier_meV_per_formula_unit": {"r²SCAN+rVV10": 101.4, "r²SCAN": 74.3, "PBEsol": 99.0, "HSE06": 61.4}, "HSE06_along_the_band": {"about": "The r²SCAN+rVV10 top is image 8, where the start is 0. HSE06 was run on each inner image whose r²SCAN+rVV10 energy over the start is positive and exceeds 80% of HSE06's at that top, and its highest counts as its top. Its own path wasn't relaxed.", "energy_by_image_meV_per_formula_unit": {"2": 34.1, "3": 51.6, "4": 53.5, "5": 47.3, "6": 36.7, "7": 43.0, "8": 56.5, "9": 61.4, "10": 46.6}}, "another_way": "In r²SCAN+rVV10 this band keeps an antipolar shift halfway, as the Pbcn structure does. A second band to the same state, begun by the tetragonal structure, has a barrier of 64.6 meV per formula unit. So this route's other values aren't for the lowest way to that state.", "polarisation_uC_per_cm2": {"r²SCAN+rVV10": 49.5, "r²SCAN": 47.7, "PBEsol": 50.0, "LDA": 52.3}, "steepest_slope_as_a_field_there_and_back_MV_per_cm": {"r²SCAN+rVV10": [17.3, 15.6], "r²SCAN": [13.8, 12.5], "PBEsol": [16.7, 14.9]}, "reversed_state's_energy_meV_per_formula_unit": {"r²SCAN+rVV10": 18.5, "r²SCAN": 17.3, "PBEsol": 18.7}, "no_field": "In LDA the band takes another way, or is too irregular for one.", "antipolar_shift_near_halfway_A": {"r²SCAN+rVV10": 0.35, "r²SCAN": 0.36, "PBEsol": 0.35, "LDA": 0.01}, "r²SCAN+rVV10": {"anions'_mean_travel_against_the_cations_A": 0.538, "effective_charge_of_an_anion_over_that_travel_e": -1.95, "images": {"charge_switched_uC_per_cm2": [0.0, 9.9, 20.5, 30.5, 38.8, 44.9, 47.6, 52.9, 58.4, 67.8, 78.1, 89.1, 99.0], "energy_meV_per_formula_unit": [0.0, 15.4, 52.3, 82.2, 95.9, 98.5, 97.5, 98.7, 101.5, 93.5, 66.5, 32.6, 18.5], "largest_force_left_eV_per_A": 0.03}}, "top": {"r²SCAN+rVV10": {"a_b_c_A": [5.527, 5.016, 5.147], "volume_per_cation_site_A3": 35.68, "by_element": {"Ca": {"coordination": 5.4, "bond_A": 2.291, "bader_charge_e": 1.59}, "Hf": {"coordination": 5.7, "bond_A": 2.082, "bader_charge_e": 2.73}, "Zr": {"coordination": 5.5, "bond_A": 2.089, "bader_charge_e": 2.69}, "O": {"coordination": 2.9, "bond_A": 2.088, "bader_charge_e": -1.36}}, "mean_anion_shifts_from_fluorite_A": {"tetragonal_along_a": 0.482, "polar_along_c": -0.048, "antipolar_along_c": 0.315}}, "gap_eV": {"r²SCAN+rVV10": 4.06, "HSE06": 5.22}}}, "across the cation planes": {"motion": "The threefold oxygens go on through a plane of cations, by the Pbcm structure. That moves charge the opposite way to the other two routes.", "barrier_meV_per_formula_unit": {"r²SCAN+rVV10": 155.9, "r²SCAN": 167.7, "PBEsol": 158.3, "LDA": 155.7, "HSE06": 186.1}, "polarisation_uC_per_cm2": {"r²SCAN+rVV10": 66.3, "r²SCAN": 67.2, "PBEsol": 65.9, "LDA": 65.9}, "steepest_slope_as_a_field_there_and_back_MV_per_cm": {"r²SCAN+rVV10": [17.5, 17.7], "r²SCAN": [18.3, 18.4], "PBEsol": [17.8, 17.9], "LDA": [18.2, 18.5]}, "reversed_state's_energy_meV_per_formula_unit": {"r²SCAN+rVV10": -1.8, "r²SCAN": -1.7, "PBEsol": -1.2, "LDA": -1.7}, "r²SCAN+rVV10": {"anions'_mean_travel_against_the_cations_A": 0.697, "effective_charge_of_an_anion_over_that_travel_e": -2.02, "images": {"charge_switched_uC_per_cm2": [0.0, 7.6, 18.0, 31.5, 48.0, 66.1, 84.4, 101.0, 114.7, 124.9, 132.6], "energy_meV_per_formula_unit": [0.0, 8.6, 39.0, 88.3, 135.5, 155.6, 135.0, 87.4, 37.8, 6.8, -1.8], "largest_force_left_eV_per_A": 0.04}}, "top": {"r²SCAN+rVV10": {"a_b_c_A": [5.278, 4.989, 4.971], "volume_per_cation_site_A3": 32.73, "by_element": {"Ca": {"coordination": 5.3, "bond_A": 2.274, "bader_charge_e": 1.58}, "Hf": {"coordination": 6.1, "bond_A": 2.11, "bader_charge_e": 2.71}, "Zr": {"coordination": 6.0, "bond_A": 2.123, "bader_charge_e": 2.67}, "O": {"coordination": 3.1, "bond_A": 2.104, "bader_charge_e": -1.35}}, "mean_anion_shifts_from_fluorite_A": {"tetragonal_along_a": 0.355, "polar_along_c": 0.611, "antipolar_along_c": 0.611}}, "gap_eV": {"r²SCAN+rVV10": 3.79, "HSE06": 4.89}}}}, "easiest_uniform_route": {"r²SCAN+rVV10": "by the tetragonal structure", "r²SCAN": "by the tetragonal structure", "PBEsol": "by the tetragonal structure", "HSE06": "by the tetragonal structure", "note": "r²SCAN+rVV10 counts the second band with the layers changing roles. The other methods have only the first bands."}, "lowest_free_path_found": {"search": "PET-MAD relaxed 14 paths, towards 3 reversed states. The one that was kept, by its r²SCAN+rVV10 top, began as the route by the tetragonal structure, taken as a moving front. It has 2 high summits in PET-MAD, of which r²SCAN+rVV10 refined 1. No path began from the second, lower band with the layers changing roles, which might have led to a lower one.", "barrier_meV_per_formula_unit": {"r²SCAN+rVV10": 52.2, "r²SCAN": 52.1, "PBEsol": 48.7, "LDA": 44.8, "HSE06": 48.7}, "r²SCAN+rVV10": {"barrier_eV_per_cell": 1.67, "barrier_over_the_lowest_uniform_one": 0.91, "rows_of_oxygen_at_the_top": {"under a fifth of the way": 0, "on their way": 7, "over four fifths of the way": 1}}, "top": {"r²SCAN+rVV10": {"a_b_c_A": [5.197, 5.068, 5.078], "volume_per_cation_site_A3": 33.43, "by_element": {"Ca": {"coordination": 6.7, "bond_A": 2.323, "bader_charge_e": 1.58}, "Hf": {"bond_A": 2.129, "bader_charge_e": 2.73}, "Zr": {"coordination": 6.4, "bond_A": 2.135, "bader_charge_e": 2.69}, "O": {"coordination": 3.3, "bond_A": 2.135, "bader_charge_e": -1.36}}, "mean_anion_shifts_from_fluorite_A": {"tetragonal_along_a": 0.278, "polar_along_c": -0.081, "antipolar_along_c": -0.061}}, "gap_eV": {"r²SCAN+rVV10": 4.4, "HSE06": 5.55}}}, "changes": {"from": "Hf0.75Zr0.25O2, stress-free", "the barrier to uniform reversal by the tetragonal structure, in meV per formula unit": {"r²SCAN+rVV10": -16.0, "r²SCAN": -15.5, "PBEsol": -15.0, "LDA": -16.3, "HSE06": -16.2, "methods_agree_on_the_sign": "yes"}, "the barrier to uniform reversal with the layers changing roles, in meV per formula unit": {"r²SCAN+rVV10": 6.8, "r²SCAN": 7.4, "PBEsol": 6.0, "HSE06": 8.5, "methods_agree_on_the_sign": "yes among these, but there is no value in LDA"}, "the barrier to uniform reversal across the cation planes, in meV per formula unit": {"r²SCAN+rVV10": -1.9, "r²SCAN": -3.9, "PBEsol": -3.0, "LDA": -1.4, "HSE06": -4.6, "methods_agree_on_the_sign": "too close to tell"}, "the barrier on the lowest free path found, in meV per formula unit": {"methods_agree_on_the_sign": "yes", "note": "The two paths lead to different reversed states, by different routes, which the methods can rank differently."}, "the polarisation that reverses by the tetragonal structure, in μC/cm²": {"r²SCAN+rVV10": -4.5, "r²SCAN": -4.3, "PBEsol": -4.4, "LDA": -4.7, "methods_agree_on_the_sign": "yes"}, "the polarisation that reverses across the cation planes, in μC/cm²": {"r²SCAN+rVV10": -1.5, "r²SCAN": -1.7, "PBEsol": -1.4, "LDA": -1.2, "methods_agree_on_the_sign": "yes"}}, "r²SCAN+rVV10_structure_at_the_top_by_the_tetragonal_structure": {"cell_A": [[10.41, 0.0, 0.0], [0.0, 10.14, 0.0], [0.0, 0.0, 10.151]], "fractional_positions": {"Ca": "0.9975 0.0038 0.0222", "Hf": "0.9942 0.0029 0.5272; 0.0082 0.2457 0.7760; 0.9940 0.4914 0.5136; 0.0052 0.7512 0.2728; 0.2616 0.0115 0.7807; 0.2414 0.2484 0.0232; 0.2402 0.2472 0.5255; 0.2667 0.5089 0.7809; 0.2477 0.7537 0.5235; 0.4946 0.0061 0.0286; 0.5004 0.2462 0.2756; 0.5104 0.2564 0.7766; 0.4915 0.5082 0.0327; 0.4883 0.5007 0.5210; 0.5066 0.7458 0.2836; 0.5169 0.7484 0.7783; 0.7519 0.9980 0.2703; 0.7419 0.0147 0.7628; 0.7424 0.2389 0.0256; 0.7481 0.2503 0.5152; 0.7586 0.5032 0.7711; 0.7410 0.7413 0.0352; 0.7557 0.7511 0.5249", "Zr": "0.0045 0.2393 0.2679; 0.9942 0.5062 0.0234; 0.0193 0.7319 0.7586; 0.2500 0.9997 0.2695; 0.2500 0.5039 0.2747; 0.2399 0.7521 0.0262; 0.4895 0.0065 0.5248; 0.7534 0.4962 0.2727", "O": "0.1463 0.1255 0.1502; 0.0988 0.1161 0.3966; 0.1464 0.1076 0.6418; 0.1181 0.1282 0.8898; 0.0867 0.3628 0.1275; 0.1523 0.3665 0.3832; 0.0833 0.3506 0.6227; 0.1669 0.3675 0.8759; 0.1421 0.6159 0.1437; 0.0997 0.6186 0.3954; 0.1545 0.6153 0.6473; 0.1153 0.6170 0.8960; 0.1044 0.8598 0.1419; 0.1581 0.8631 0.3810; 0.0910 0.8525 0.6174; 0.1484 0.8677 0.8743; 0.3938 0.1393 0.1441; 0.3488 0.1318 0.3953; 0.3951 0.1419 0.6475; 0.3616 0.1420 0.8979; 0.3365 0.3958 0.1244; 0.4027 0.3853 0.3792; 0.3345 0.3937 0.6268; 0.4193 0.4003 0.8777; 0.3928 0.6415 0.1486; 0.3518 0.6306 0.3962; 0.4076 0.6406 0.6456; 0.3630 0.6435 0.8964; 0.3439 0.8965 0.1227; 0.4051 0.8834 0.3843; 0.3384 0.8945 0.6303; 0.4184 0.8962 0.8758; 0.6393 0.1126 0.1450; 0.6004 0.1197 0.3933; 0.6423 0.1388 0.6436; 0.6041 0.1195 0.8944; 0.5883 0.3616 0.1335; 0.6485 0.3674 0.3875; 0.5913 0.3886 0.6447; 0.6702 0.3602 0.8804; 0.6382 0.6161 0.1573; 0.6030 0.6238 0.4100; 0.6606 0.6435 0.6625; 0.6105 0.6197 0.9070; 0.5920 0.8636 0.1400; 0.6563 0.8671 0.3928; 0.5973 0.8888 0.6489; 0.6848 0.8705 0.8925; 0.8791 0.1384 0.1546; 0.8493 0.1176 0.4029; 0.8939 0.1314 0.6463; 0.8542 0.1289 0.8905; 0.8351 0.3925 0.1170; 0.8994 0.3736 0.3772; 0.8354 0.3897 0.6220; 0.9188 0.4011 0.8656; 0.8924 0.6288 0.1517; 0.8491 0.6210 0.4014; 0.9053 0.6211 0.6425; 0.8645 0.6557 0.8959; 0.8450 0.8759 0.1388; 0.9036 0.8733 0.3957; 0.8535 0.8784 0.6606"}}, "notes_on_the_results": {"doubts": ["In LDA the band with the layers changing roles settled on another way than in r²SCAN+rVV10, so its top (59.8 meV per formula unit) isn't counted as this route's barrier."]}, "run_times": ["tighter r²SCAN+rVV10 relaxations of the phases in our DFT code, 5 runs (95 atoms): 69 to 115 s each on 8 vCPUs (AMD EPYC 9755, Intel Xeon 6975P-C).", "one route's r²SCAN+rVV10 relaxations and elastic bands in our DFT code, with starts and steps from PET-MAD, 4 runs (95 atoms): 923 to 1,043 s each on 8 vCPUs (AMD EPYC 9755, Intel Xeon 6975P-C).", "a search for paths with PET-MAD, and its r²SCAN+rVV10 saddles in our DFT code, 2 runs (95 atoms): 1,084 to 1,501 s each on 16 vCPUs (AMD EPYC 9755, Intel Xeon 6975P-C).", "r²SCAN+rVV10 single points in our DFT code, with a search for lower electronic states and Bader charges (95 atoms): 2,331 s on 8 vCPUs (AMD EPYC 9755).", "the phases, bands and saddle relaxed again in r²SCAN, in our DFT code, with steps from PET-MAD (95 atoms): 2,450 s on 8 vCPUs (AMD EPYC 9755).", "tighter r²SCAN relaxations of the phases in our DFT code (95 atoms): 435 s on 8 vCPUs (AMD EPYC 9755).", "r²SCAN single points in our DFT code, with a search for lower electronic states (95 atoms): 1,181 s on 8 vCPUs (AMD EPYC 9755).", "the phases, bands and saddle relaxed again in PBEsol, in our DFT code, with steps from PET-MAD (95 atoms): 1,292 s on 8 vCPUs (AMD EPYC 9755).", "tighter PBEsol relaxations of the phases in our DFT code (95 atoms): 312 s on 8 vCPUs (AMD EPYC 9755).", "PBEsol single points in our DFT code, with a search for lower electronic states (95 atoms): 335 s on 8 vCPUs (AMD EPYC 9755).", "the phases, bands and saddle relaxed again in LDA, in our DFT code, with steps from PET-MAD (95 atoms): 2,490 s on 8 vCPUs (AMD EPYC 9755).", "tighter LDA relaxations of the phases in our DFT code (95 atoms): 268 s on 8 vCPUs (AMD EPYC 9755).", "LDA single points in our DFT code, with a search for lower electronic states (95 atoms): 204 s on 8 vCPUs (AMD EPYC 9755).", "HSE06 single points in our DFT code, with a search for lower electronic states, 2 runs (95 atoms): 76 to 82 s each on one H100.", "r²SCAN+rVV10 single points in our DFT code, with a search for lower electronic states and Berry phases (95 atoms): 2,750 s on 8 vCPUs (AMD EPYC 9755).", "r²SCAN single points in our DFT code, with a search for lower electronic states and Berry phases (95 atoms): 2,552 s on 8 vCPUs (AMD EPYC 9755).", "PBEsol single points in our DFT code, with a search for lower electronic states and Berry phases (95 atoms): 821 s on 8 vCPUs (AMD EPYC 9755).", "LDA single points in our DFT code, with a search for lower electronic states and Berry phases (95 atoms): 608 s on 8 vCPUs (AMD EPYC 9755).", "r²SCAN+rVV10 single points in our DFT code, with a search for lower electronic states (95 atoms): 204 s on 8 vCPUs (AMD EPYC 9755)."]}